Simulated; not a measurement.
{"material": "amorphous Si₆₈Nb₂₇La₅ oxide", "family": "optical oxide films and glasses", "design": {"base": "Si", "second": "Nb", "second_percent": 27, "third": "La", "third_percent": 5, "fourth": null, "fourth_percent": 0}, "nominal_atomic_percent": {"La": 1.61, "Nb": 8.68, "O": 67.85, "Si": 21.86}, "method": "One cell of this glass, which learned potentials quenched from the melt and DFT then relaxed. One cell's values scatter about the glass's. Springs kept the hot anions from pairing. So fast a quench leaves more disorder than a real glass has, and the composition may really crystallise or unmix. VASP then calculated the cells in r²SCAN+rVV10 at one k-point, without spin. A cell counts as relaxed if no force is over 0.15 eV/Å. A learned potential proposes how the ions follow a strain or a field, and directions in which it slides are pinned. That can leave one cell's modulus a fifth too high. The moduli are Voigt's averages, an upper bound. Neighbours are counted within 1.32 times the cation's usual distance to its three nearest anions, and their means are over the cations. The mean bond length averages each kind of bond's median. The formation energy is from the elements' crystals and molecules, whose runs had their own cutoff and k-meshes, with no correction. The electrons' responses are plain r²SCAN's. The spectrum is of independent electrons on a finer mesh, with the empty bands raised by HSE06's shift. Tauc's line is fitted where α is 30,000 to 200,000 per cm, and no gap is given where it ends well below the cells' lowest transitions. The index is at 633 nm, from ε∞ in a finite field, with that spectrum's dispersion.", "check_against_measurements": {"summary": "Against measurements on dense films and bulk glasses of oxides and oxynitrides, this method's mean error, and its root-mean-square error in a change, were: density 1% low and 5% (45 cases); Young's modulus 18% low and 21% (29 cases); index 1% high and 3% (34 cases); dielectric constant κ 3% low and 37% (76 cases); Tauc gap 13% low and 23% (31 cases, and 1 with no value). Over amorphous materials of all sorts, they were 1% high and 2% for 50 bond lengths, and 1% high and 13% for 53 coordination numbers. No formation energy or thermal conductivity was compared.", "properties": {"density": {"bar": "met", "least_change_taken_as_resolved": "12%"}, "Young's modulus": {"bar": "missed, with an error in a change of 21% (23% among films), against a bar of 11% and 64% for predicting no change", "least_change_taken_as_resolved": "26%"}, "refractive index": {"bar": "missed, with an error in a change of 4.1% among films, against a bar of 3.5% and 19% for predicting no change", "least_change_taken_as_resolved": "7%"}, "dielectric constant κ": {"bar": "missed, with an error in a change of 37% (45% among films), against a bar of 15% and 90% for predicting no change", "least_change_taken_as_resolved": "57%"}, "Tauc gap": {"bar": "missed, with an error in a change of 23%, against a bar of 9% and 39% for predicting no change", "least_change_taken_as_resolved": "26%"}, "mean bond length": {"bar": "missed, with an error in a change of 2.7% among films, against a bar of 2% and 22% for predicting no change", "least_change_taken_as_resolved": "4%"}, "mean coordination number": {"bar": "missed, with an error in a change of 13% (15% among films), against a bar of 10% and 69% for predicting no change", "least_change_taken_as_resolved": "17%"}}}, "atoms_in_the_cell": {"La": 2, "Nb": 8, "O": 67, "Si": 22}, "density_g_per_cm3": 3.016, "youngs_modulus_gpa": 55.298, "mean_coordination": 4.5, "mean_bond_length_angstrom": 1.808, "formation_energy_ev_per_atom": -2.98, "static_dielectric_constant": 7.029, "refractive_index": 1.65, "tauc_gap_ev": 5.134, "bulk_modulus_gpa": 30.852, "shear_modulus_gpa": 23.016, "electronic_dielectric_constant": 2.655, "hse06_gap_between_levels_at_gamma_ev": 5.079, "failures": [], "structure_from_the_learned_potential": {"cubic_cell_side_angstrom": 11.47, "positions_angstrom": {"La": [[9.843, 9.693, 1.322], [8.218, 4.28, 0.134]], "Nb": [[6.312, 1.815, 1.511], [9.938, 4.24, 8.02], [10.542, 6.473, 1.934], [6.425, 10.34, 1.017], [10.742, 7.115, 9.644], [8.935, 0.559, 5.582], [0.542, 0.615, 3.453], [7.456, 9.086, 4.196]], "O": [[1.768, 5.405, 0.35], [0.87, 6.195, 2.613], [4.822, 5.672, 6.751], [0.191, 10.598, 2.504], [8.279, 4.788, 9.17], [8.5, 6.071, 1.787], [10.896, 0.557, 4.822], [9.678, 2.155, 0.086], [5.175, 8.853, 1.309], [10.346, 4.312, 1.436], [7.546, 8.9, 6.114], [3.31, 9.236, 3.136], [9.056, 4.012, 6.592], [8.14, 4.799, 4.029], [11.031, 5.158, 10.311], [8.725, 10.489, 4.384], [4.912, 4.369, 9.044], [7.651, 0.348, 1.504], [3.528, 10.211, 5.528], [2.223, 0.703, 4.364], [1.974, 4.356, 9.505], [3.03, 10.136, 0.63], [9.579, 0.255, 7.145], [10.498, 9.027, 9.255], [5.203, 0.206, 1.616], [0.327, 4.053, 7.445], [2.777, 0.105, 9.765], [9.004, 2.246, 4.539], [1.2, 7.223, 9.537], [5.962, 10.803, 10.657], [5.525, 3.062, 6.882], [3.106, 9.022, 9.661], [10.519, 0.108, 10.206], [0.889, 9.987, 10.737], [4.72, 4.827, 0.21], [5.348, 8.28, 7.416], [2.821, 0.591, 7.06], [7.088, 0.959, 6.103], [7.548, 7.196, 8.082], [3.826, 6.595, 9.949], [7.323, 7.215, 3.944], [9.829, 2.557, 9.031], [1.422, 2.023, 8.593], [5.681, 9.652, 4.182], [6.593, 2.548, 11.385], [0.754, 10.921, 8.266], [3.023, 3.759, 7.234], [2.95, 7.337, 7.587], [7.762, 2.973, 2.267], [6.427, 2.83, 4.436], [4.907, 3.059, 2.111], [10.826, 7.509, 0.46], [7.671, 9.305, 2.24], [8.887, 6.944, 10.37], [6.068, 5.424, 2.382], [2.782, 7.572, 1.259], [8.135, 9.86, 11.16], [10.287, 6.312, 8.099], [3.4, 5.279, 2.432], [6.427, 6.119, 10.307], [11.417, 1.98, 2.24], [0.689, 3.054, 11.436], [4.124, 7.691, 5.183], [10.073, 7.859, 2.956], [8.084, 0.671, 9.755], [4.602, 1.184, 5.252], [7.269, 9.821, 8.559]], "Si": [[7.914, 3.205, 3.895], [4.755, 4.63, 1.822], [7.472, 5.898, 3.049], [3.585, 8.937, 1.57], [3.279, 0.333, 5.546], [4.147, 9.16, 4.502], [1.688, 3.547, 8.127], [9.518, 1.37, 10.052], [4.921, 5.467, 10.224], [2.503, 10.195, 10.586], [5.912, 1.998, 5.724], [2.748, 7.523, 9.188], [2.219, 6.125, 1.708], [1.969, 0.535, 8.409], [11.348, 10.371, 9.507], [0.986, 4.508, 10.76], [4.57, 4.22, 7.463], [4.32, 7.219, 6.728], [10.921, 2.856, 0.986], [7.413, 10.665, 9.924], [6.933, 8.596, 7.561], [7.768, 6.316, 9.384]]}}, "structure_relaxed_by_dft": {"cubic_cell_side_angstrom": 11.429, "positions_angstrom": {"La": [[9.812, 9.695, 1.335], [8.223, 4.286, 0.105]], "Nb": [[6.321, 1.814, 1.516], [9.872, 4.247, 7.957], [10.498, 6.463, 1.96], [6.401, 10.294, 1.012], [10.671, 7.094, 9.634], [8.974, 0.536, 5.582], [0.593, 0.6, 3.459], [7.46, 9.047, 4.17]], "O": [[1.731, 5.378, 0.358], [0.864, 6.207, 2.628], [4.809, 5.652, 6.746], [0.235, 10.542, 2.516], [8.201, 4.778, 9.096], [8.46, 6.046, 1.772], [10.926, 0.527, 4.846], [9.642, 2.147, 0.099], [5.161, 8.803, 1.287], [10.329, 4.302, 1.448], [7.533, 8.899, 6.084], [3.293, 9.207, 3.119], [8.977, 3.955, 6.54], [8.159, 4.786, 4.019], [10.947, 5.122, 10.279], [8.719, 10.469, 4.336], [4.855, 4.321, 9.026], [7.659, 0.343, 1.499], [3.532, 10.15, 5.529], [2.277, 0.715, 4.354], [1.928, 4.351, 9.443], [3.011, 10.113, 0.632], [9.595, 0.211, 7.161], [10.422, 8.997, 9.217], [5.208, 0.196, 1.664], [0.295, 4.053, 7.362], [2.749, 0.136, 9.742], [9.043, 2.214, 4.504], [1.164, 7.204, 9.507], [5.918, 10.813, 10.627], [5.522, 3.053, 6.854], [3.087, 9.0, 9.62], [10.49, 0.133, 10.145], [0.865, 9.953, 10.693], [4.674, 4.793, 0.228], [5.305, 8.268, 7.362], [2.855, 0.603, 7.046], [7.146, 0.969, 6.127], [7.507, 7.206, 8.055], [3.776, 6.559, 9.912], [7.272, 7.183, 3.935], [9.794, 2.589, 9.005], [1.369, 2.019, 8.514], [5.678, 9.598, 4.152], [6.583, 2.564, 11.35], [0.769, 10.855, 8.213], [2.999, 3.744, 7.18], [2.91, 7.312, 7.546], [7.774, 2.972, 2.253], [6.462, 2.806, 4.425], [4.895, 3.022, 2.137], [10.772, 7.478, 0.459], [7.65, 9.254, 2.213], [8.816, 6.893, 10.357], [6.036, 5.387, 2.398], [2.773, 7.536, 1.23], [8.088, 9.827, 11.096], [10.206, 6.303, 8.073], [3.369, 5.245, 2.446], [6.361, 6.102, 10.264], [11.373, 1.945, 2.248], [0.688, 3.018, 11.385], [4.098, 7.633, 5.136], [9.994, 7.852, 2.973], [8.049, 0.697, 9.714], [4.673, 1.123, 5.253], [7.189, 9.829, 8.508]], "Si": [[7.949, 3.187, 3.885], [4.725, 4.591, 1.839], [7.444, 5.865, 3.041], [3.57, 8.901, 1.554], [3.32, 0.321, 5.539], [4.141, 9.114, 4.477], [1.651, 3.545, 8.06], [9.483, 1.389, 10.009], [4.865, 5.428, 10.2], [2.482, 10.175, 10.548], [5.953, 1.98, 5.722], [2.713, 7.5, 9.151], [2.201, 6.101, 1.709], [1.959, 0.542, 8.367], [11.292, 10.335, 9.45], [0.957, 4.482, 10.717], [4.547, 4.191, 7.436], [4.285, 7.19, 6.692], [10.89, 2.837, 1.0], [7.361, 10.656, 9.877], [6.886, 8.594, 7.517], [7.698, 6.302, 9.342]]}}, "run_times": ["melt and quench on the learned potential PET-MAD-S 1.6 (with VASP's single points, to correct its pressure), 6 runs (96 to 100 atoms): 4,850 to 5,564 s each on 4 vCPUs (AMD EPYC, Intel Xeon).", "r²SCAN+rVV10 relaxation in VASP, 6 runs (96 to 100 atoms): 460 to 1,530 s each on 16 vCPUs (AMD EPYC, Intel Xeon).", "r²SCAN response to a field in VASP, 4 runs (96 to 100 atoms): 2,442 to 6,487 s each on 16 vCPUs (AMD EPYC).", "r²SCAN response to a field in VASP (again, by damped steps, as the Born charges had missed their sum rule), 3 runs (99 to 100 atoms): 1,893 to 5,997 s each on 16 vCPUs (AMD EPYC, Intel Xeon).", "r²SCAN+rVV10 force constants in VASP, 4 runs (96 to 100 atoms): 515 to 1,089 s each on 16 vCPUs (AMD EPYC).", "r²SCAN+rVV10 elastic constants in VASP, 6 runs (96 to 100 atoms): 871 to 1,275 s each on 16 vCPUs (AMD EPYC, Intel Xeon).", "HSE06 levels in VASP, 4 runs (96 to 100 atoms): 202 to 376 s each on 16 vCPUs (AMD EPYC, Intel Xeon).", "r²SCAN optical spectrum in VASP, 4 runs (96 to 100 atoms): 651 to 1,200 s each on 16 vCPUs (AMD EPYC)."]}